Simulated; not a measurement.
{"formula": "La3Rh7Zn2", "space_group": "R-3m", "property": "pair of antisites", "of": {"defect": "Rh and Zn on each other's sites", "charge": 0}, "method": {"name": "r²SCAN supercell, relaxed in a fixed cell", "program": "dft", "known_error": "It wasn't checked against measurement; in our tests larger cells changed it by up to 0.52 eV, and may change it by more where the two atoms aren't neighbours or leave their sites."}, "notes": ["Two nearby atoms of unlike elements, from among La, Rh and Zn, were exchanged in a supercell of 48 atoms that repeats every 10.5 Å, and all atoms were relaxed in the fixed cell.", "An element's sites are numbered in the order in which the structure lists them."], "values": {"energy_to_exchange_two_nearby_atoms_eV": 0.74}, "structure": {"cell": {"a": 5.452, "c": 25.063}, "sites": [["La", "3a", 0, 0, 0], ["La", "6c", 0, 0, 0.1392], ["Rh", "3b", 0, 0, 0.5], ["Rh", "18h", 0.1656, 0.8344, 0.2521], ["Zn", "6c", 0, 0, 0.3343]], "relaxed_in": "r²SCAN", "starting_structure": "a calculated one from the Alexandria database"}, "ground_state": {"method": "r²SCAN", "program": "dft", "energy_above_hull_meV_per_atom": 0, "magnetic_order": "none"}, "notes_on_the_results": {"notes": ["The cheapest pair is Rh2–Zn (2.56 Å), whose exchange takes 0.74 eV.", "The mean distance to the atoms that were nearest to each site goes from 2.67 to 2.67 Å with Zn on Rh2's site (6 Rh and 1 Zn) and from 2.57 to 2.61 Å with Rh on Zn's site (1 Zn and 5 Rh).", "A learned potential (PET-OMat) gave DFT its first guesses, and found no other low minimum by pushing the atoms around this pair, leaving aside any in which it goes back. Also relaxed: Rh1–Zn (4.15 Å), 0.07 eV higher; Rh2–Zn (2.58 Å), 0.12 eV higher. Further pairs were relaxed only with that potential, which puts La2–Zn (4.68 Å), La2–Zn (4.72 Å), La2–Zn (4.89 Å) and 6 more higher, though it can misrank them."]}, "run_times": {"this_property": ["The learned potential PET-OMat, relaxations of a supercell with an antisite pair (48 atoms, 12 defect positions): 37 s on 16 vCPUs (AMD EPYC).", "r²SCAN relaxation in a fixed cell, 4 runs (48 atoms, 3×3×3 k-mesh): from 41 s (4 steps) to 97 s (5 steps) on 16 vCPUs, summing to 4.5 min.", "r²SCAN single point, 10 runs: from 22 s (12 atoms, 972 k-points) to 6.5 min (48 atoms, 243 k-points) on 16 vCPUs, summing to 22 min.", "r²SCAN single point (12 atoms, 108 k-points): 16 s on 4 vCPUs (Intel Xeon).", "Together these used 7.3 vCPU-hours.", "Its runs, timed or not, include those on the perfect crystal."]}}